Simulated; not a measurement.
{"formula": "CdSbO2Cl", "space_group": "P2_1/m", "property": "band gap", "method": {"name": "HSE06, without phonons or spin–orbit coupling, but for the values that name the coupling", "program": "dft", "known_error": "In our tests on 31 oxides and halides of Zn, Cd, Ga, In, Ge, Sn or Sb, HSE06's gap was nearly always narrower than the measured one, by 0.55 eV on average."}, "notes": ["HSE06's band edges were sought on its k-mesh, at points where the ground state's bands lie at or near their edges, and where its own levels pointed to a narrower gap. So a place that symmetry doesn't fix is usually taken from those bands, and is only rough.", "The change that spin–orbit coupling makes to the gap is from HSE06 made self-consistent with it.", "Coordinates of k are in the reciprocal axes of the conventional cell."], "values": {"band_gap_eV": 3.49, "gap_type": "indirect", "valence_top_at": "near k = (0.14, 0, 0.25)", "conduction_bottom_at": "zone-boundary point k = (0, 0, 0.5)", "least_direct_gap_eV": 3.59, "least_direct_gap_at": "zone-boundary point k = (0, 0, 0.5)", "band_gap_with_spin_orbit_eV": 3.48, "least_direct_gap_with_spin_orbit_eV": 3.59}, "structure": {"cell": {"a": 6.164, "b": 3.975, "c": 7.629, "beta": 103.84}, "sites": [["Cd", "2e", 0.1863, 0.25, 0.4311], ["Sb", "2e", 0.1722, 0.25, 0.9084], ["O", "2e", 0.9599, 0.25, 0.084], ["O", "2e", 0.9859, 0.25, 0.6564], ["Cl", "2e", 0.5547, 0.25, 0.3276]], "relaxed_in": "r²SCAN", "starting_structure": "a calculated one, made by putting other elements into a structure from the Materials Project or the Crystallography Open Database and relaxing it with the learned potential PET-OMat"}, "ground_state": {"method": "r²SCAN", "program": "dft", "energy_above_hull_meV_per_atom": 0, "band_gap_eV": 2.88, "band_gap_with_spin_orbit_eV": 2.87, "magnetic_order": "none"}, "notes_on_the_results": {"notes": ["At their nearest, the two edges' k-points lie 0.22 Å⁻¹ apart."]}, "run_times": {"this_property": ["HSE06 single point with band energies, 2 runs (10 atoms): 9 s (30 k-points, bands at 1 k-point) and 15 s (48 k-points, bands at 4 k-points) on 16 vCPUs (AMD EPYC).", "HSE06+SOC single point with band energies (10 atoms, 30 k-points, bands at 1 k-point): 57 s on 16 vCPUs (Intel Xeon).", "Together these used 22 vCPU-minutes."]}}